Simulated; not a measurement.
{"defect": "a vacancy of Si", "place": "3.8 Å into the Si from interface 1, Si(001) under Si₃N₄", "stack": "Si₃N₄ on Si(001)", "series": ["the Si vacancy in a stack of Si₃N₄ on Si(001), by its depth at interface 1, Si(001) under Si₃N₄"], "model": "The clean cell has 253 atoms and is 11.5 × 11.5 Å in the plane. It repeats 19 Å of Si and 10 Å of amorphous Si₃N₄, with no vacuum. In the plane the Si has r²SCAN's lattice constant (a = 5.444 Å). The film is one small network of about 2.9 g/cm³, which stands in for the glass. 12% of its atoms are H, which its band edges and permittivity leave out. The channel's atoms with one, two and three bonds to N number 1, 6 and 2 at interface 1, and 2, 5 and 3 at interface 2. The cell has one twofold N atom and one fourfold N atom. The cell is one of 48 networks that were annealed by switching bonds under a model of springs, with 18 H atoms on chosen sorts of site. The learned potential PET-MAD relaxed the lowest, and r²SCAN chose among eight for a low energy, a clean gap, a small field in the channel and a usual density. The cell was aged until 47 anneals and pushes with PET-MAD proposed nothing that r²SCAN put 0.01 eV lower. r²SCAN then relaxed its atoms and its period. A real interface has many local structures, and this is only one.", "method": "Plane-wave PAW DFT in our DFT code, with waves that fade out about a cutoff of 510 eV and end at 561, the one k-point (¼, ¼, ¼) and 0.01 eV of Gaussian smearing. The meta-GGA r²SCAN and the screened hybrid HSE06 each relaxed all the atoms, at a fixed lattice. The learned potential PET-MAD, which knows no charge, relaxed 70 starts near this site and proposed 26 forms. Rough neutral single points, and then the relaxed states' orbitals, suggested which charges could be stable with the Fermi level between about -0.2 and 1.4 eV on HSE06's scale below. No charge past ±4 was tried, nor past ±2 in a cell that differs from the clean one only by an O atom or an added H. r²SCAN relaxed the likeliest forms, and some that were built by rule, with the charge +2, +1, 0, −1, −2, −3 or −4. In each charge that it held, it also relaxed any new form among the lowest two that another learned potential found from those forms and 32 or more distortions. That search had two rounds, whose starts and forms are counted together, repeats included. The second had more and other distortions, and handed up to twice as many forms to r²SCAN. In the end each charge's Gaussian was moved across the layers from the defect's centre, by its fitted dipole over that charge and by 4 Å at most. The dipole was fitted again there, and that correction is the one used unless it gave a lower energy. The forms were then ranked again. HSE06 relaxed the lowest of them and further starts, with the charge +2, +1, 0, −1 or −2. Each charge's lowest state was then solved again, in every functional, with a free spin and a search for lower electronic states. A charge counts only if it stays at the defect. Its periodic images are removed by this study's own solution of Komsa and Pasquarello's model, with a Gaussian charge and a fitted dipole between layers of calculated permittivity, lined up at the far atoms. As a check, HSE06 relaxed each state again in a cell of twice the area, without that search. A layer's band edges are calculated apart, in the same functional on a k-mesh, and lined up by the potential at its inner atoms. They are the bulk material's, and lack a thin layer's confinement, though a monolayer's are those of the lone sheet. A crystal's have r²SCAN's shift from spin–orbit coupling, which nothing else has, and a glass's lie in the tails of its bands. No energy has vibrations or temperature.", "known_errors": "Against 10 measured levels of dangling bonds at Si and SiC under SiO₂, HSE06 was 0.58 eV off on average (28% of the gap). That failed our check, as it did no better between like cases than predicting no change. On Si its +1/0 levels were on average 0.31 eV too low (28%), and its 0/−1 levels 0.13 eV too high (12%). On SiC those of a C adatom over a second-layer C, which may not be the measured centre, were 2.01 eV too high (62%). Against 46 measured levels of main-group defects in bulk crystals, placed in the middle of such stacks' channels, HSE06 gave a value for 43, and was 0.13 eV off on average (7% of the gap). That missed our marks, but beat predicting no change between like cases. Against 24 measured levels of transition metals placed likewise, HSE06 was 0.18 eV off on average (13% of the gap). That passed our check. Against 9 measured levels in insulators, which are less surely assigned, HSE06 gave a value for 7, and was 0.54 eV off on average (8% of the insulator's calculated gap), mostly too low. That missed our marks, but beat predicting no change between like cases. Against 36 measured valence offsets at insulators, HSE06 was 0.73 eV off on average (36% of their size), mostly too low. That missed our marks, but beat predicting no change between like cases. HSE06's isotropic hyperfine couplings were a median of 22% from 9 measured ones. That missed our marks, but beat predicting no change between like cases. This stack's HSE06 barrier for holes from Si into amorphous Si₃N₄, as a mean over its interfaces, is 0.43 eV (23%) under the median of 5 laboratories' measurements. This stack's HSE06 barrier for electrons from the valence edge of Si into amorphous Si₃N₄, as a mean over its interfaces, is 0.20 eV (6%) under one laboratory's measurement. At the nitride's K centre (a dangling bond on Si with three N behind it), HSE06 had the neutral's spin on that Si, as measured, at 6 of 6 sites, and the measured negative U at 2 of 6 sites (with no value at 1). The mean of its two levels was 1.22 eV too low (27% of the gap). This is no independent check. A 4×4 k-mesh moved r²SCAN's formation energies of seven defects by up to 0.03 eV (about 1%) in a stack on Si that is 12 Å wide, and a Si vacancy's by 0.18 eV (about 5%) in one of 11 Å. The search for forms had one round unless the method says two, and it can miss a lower one, above all in a glass. After one round, a harder search put some charge over 0.1 eV lower in r²SCAN in 18 of 70 random defects, by 0.55 eV on average (19% of those formation energies) and up to 1.3. After two, a third round did so in 8 of 50 others, by 0.47 eV on average (23% of those formation energies) and up to 1.0. A state with fewer than two unpaired electrons had our DFT code's light search for lower electronic states, and its standard one lowered none of 180 such states. In 139 defects, VASP's r²SCAN levels on the same structures differed by 0.02 eV on average (0.8% of the first layer's HSE06 gap).", "notes": ["In HSE06's charge 0, −1 and −2 a neighbouring Si has moved into the vacant site and left its own, which makes another defect. So a level between such a charge and another joins two different defects.", "In HSE06 these atoms have left their sites in the clean stack, by up to 3.8 Å: in charge 0, −1 and −2, Si104 and Si105. The energies and levels of such a charge include that rearrangement.", "In charge 0 the atoms ended in different forms in HSE06 and r²SCAN, so part of their difference is one of structure.", "In HSE06's charge −1 the defect's rebonding has left Si95 short of a bond, about 4 Å away and 3.9 Å into the Si from interface 1, Si(001) under Si₃N₄. In charge −1 an unpaired electron is centred there. A carrier on such an atom counts as staying at the defect, but the place given doesn't follow it there.", "A cell of twice the area moves HSE06's energy of charge 0 by +0.33 eV, −1 by +0.35 eV and −2 by +0.30 eV, so the values aren't converged to better than that.", "At a level outside the gap of Si, one of the two charges would in time give its carrier to those bands. It stays at the defect here, since this thin cell's gap is wider or its own atoms hold it.", "In r²SCAN charge 0 has another spin than in HSE06."], "conventions": "Edges, levels and orbitals count from each functional's own valence edge of Si, where that layer comes nearest to the defect. A formation energy has the Fermi level there, and exchanges atoms with Si. A solid element has its r²SCAN structure, a dense k-mesh, and no spin unless it's Cr, Mn, Fe, Co or Ni. Atoms keep their numbers in the clean stack. The near atoms' places count from the defect's centre, with z across the layers. Each is at its periodic image nearest that, so a bond may cross the cell's edge. An IAO charge is an atom's charge in our DFT code's intrinsic atomic orbitals. A distortion includes any shift of whole layers against each other, which so small a cell can exaggerate.", "band_edges_eV": {"r²SCAN": {"Si": {"valence": 0.0, "conduction": 0.76}, "amorphous Si₃N₄": {"valence": -1.19, "conduction": 2.36}}, "G₀W₀ from HSE06, in the bulk crystal, on HSE06's scale, with no like correction to the defect's levels": {"known_error": "G₀W₀'s edges aren't shown to be better than the hybrids'. It has no vertex terms or vibrations, its gap of Si is 1.41 eV, or 26% over the 1.12 measured at room temperature, and a start from r²SCAN made seven crystals' gaps 6 to 15% narrower.", "Si": {"valence": -0.55, "conduction": 0.86}}}, "lowest held charges as the Fermi level rises through the gap of Si": {"r²SCAN": ["0", "−1", "−2"]}, "charge_transition_levels": [{"charges": "+2/+1", "eV": {"r²SCAN": 0.02}, "against Si": {"in the gap": ["HSE06", "HISS", "r²SCAN"], "under the valence edge": ["TASK"]}}, {"charges": "+2/0", "eV": {"r²SCAN": -0.06}, "against Si": {"in the gap": ["HSE06", "HISS"], "under the valence edge": ["TASK", "r²SCAN"]}}, {"charges": "+1/0", "eV": {"r²SCAN": -0.15}, "against Si": {"under the valence edge": ["HSE06", "HISS", "TASK", "r²SCAN"]}}, {"charges": "0/−1", "eV": {"r²SCAN": 0.37}, "against Si": {"in the gap": ["HSE06", "HISS", "TASK", "r²SCAN"]}}, {"charges": "−1/−2", "eV": {"r²SCAN": 0.75}, "against Si": {"in the gap": ["HSE06", "HISS", "TASK", "r²SCAN"]}}], "U = E(q+1) + E(q−1) − 2E(q), in eV, by q": {"+1": {"r²SCAN": -0.17}, "0": {"r²SCAN": 0.51}, "−1": {"r²SCAN": 0.38}}, "charge_states": [{"charge": "+2", "formation_energy_eV": {"r²SCAN": 3.14}, "higher_forms_without_the_electronic_search": {"r²SCAN": [{"eV_higher": 0.19, "net_spin_moment_mu_B": 0, "new_bonds_angstrom": {"Si85–Si104": 2.49, "Si87–Si104": 2.63, "Si105–N245": 1.96}, "broken_bonds_angstrom": {"Si104–Si112": 2.98, "Si104–Si113": 3.5}}, {"eV_higher": 0.68, "net_spin_moment_mu_B": 0, "broken_bonds_angstrom": {"Si95–Si105": 2.98}}]}}, {"charge": "+1", "formation_energy_eV": {"r²SCAN": 3.16}, "higher_forms_without_the_electronic_search": {"r²SCAN": [{"eV_higher": 0.06, "net_spin_moment_mu_B": 1, "new_bonds_angstrom": {"Si105–N245": 1.97}}, {"eV_higher": 0.43, "net_spin_moment_mu_B": 1, "broken_bonds_angstrom": {"Si95–Si105": 3.05}}]}}, {"charge": "0", "formation_energy_eV": {"r²SCAN": 3.01}, "higher_forms_without_the_electronic_search": {"r²SCAN": [{"eV_higher": 0.46, "net_spin_moment_mu_B": 0, "new_bonds_angstrom": {"Si104–Si105": 2.59}, "broken_bonds_angstrom": {"Si95–Si105": 3.17}}, {"eV_higher": 0.52, "net_spin_moment_mu_B": 0, "new_bonds_angstrom": {"Si85–Si104": 2.42, "Si87–Si104": 2.53, "Si104–Si105": 2.51}, "broken_bonds_angstrom": {"Si94–Si104": 2.8, "Si104–Si112": 3.07, "Si104–Si113": 3.82}}, {"eV_higher": 0.65, "net_spin_moment_mu_B": 0, "new_bonds_angstrom": {"Si105–N245": 2.0}}]}}, {"charge": "−1", "formation_energy_eV": {"r²SCAN": 3.38}, "higher_forms_without_the_electronic_search": {"r²SCAN": [{"eV_higher": 0.06, "net_spin_moment_mu_B": 1, "new_bonds_angstrom": {"Si73–Si104": 2.37, "Si76–Si104": 2.34, "Si85–Si87": 2.39, "Si85–Si94": 2.46, "Si85–Si104": 2.39, "Si85–Si105": 2.38, "Si93–Si104": 2.33, "Si105–Si112": 2.48, "Si105–Si113": 2.53}, "broken_bonds_angstrom": {"Si73–Si85": 4.16, "Si76–Si85": 3.63, "Si85–Si93": 3.89, "Si94–Si104": 3.78, "Si95–Si105": 5.34, "Si104–Si112": 4.49, "Si104–Si113": 5.94}}, {"eV_higher": 0.6, "net_spin_moment_mu_B": 1, "new_bonds_angstrom": {"Si104–Si105": 2.56}, "broken_bonds_angstrom": {"Si95–Si105": 3.18}}, {"eV_higher": 0.95, "net_spin_moment_mu_B": 1, "new_bonds_angstrom": {"Si85–Si104": 2.4, "Si87–Si104": 2.42, "Si104–Si105": 2.38, "Si105–Si112": 2.63}, "broken_bonds_angstrom": {"Si94–Si104": 4.46, "Si95–Si105": 4.17, "Si104–Si112": 4.25, "Si104–Si113": 4.42}}, {"eV_higher": 1.07, "net_spin_moment_mu_B": 1, "new_bonds_angstrom": {"Si105–N245": 2.04}}]}}, {"charge": "−2", "formation_energy_eV": {"r²SCAN": 4.13}, "higher_forms_without_the_electronic_search": {"r²SCAN": [{"eV_higher": 0.73, "net_spin_moment_mu_B": 2, "new_bonds_angstrom": {"Si104–Si105": 2.47}, "broken_bonds_angstrom": {"Si95–Si105": 3.32}}, {"eV_higher": 0.82, "net_spin_moment_mu_B": 0, "new_bonds_angstrom": {"Si104–Si105": 2.49}, "broken_bonds_angstrom": {"Si95–Si105": 3.29}}, {"eV_higher": 0.93, "net_spin_moment_mu_B": 0, "new_bonds_angstrom": {"Si104–Si105": 2.58}}, {"eV_higher": 1.57, "net_spin_moment_mu_B": 0, "new_bonds_angstrom": {"Si105–N245": 2.07}}, {"eV_higher": 1.75, "net_spin_moment_mu_B": 2, "new_bonds_angstrom": {"Si105–N245": 2.08}, "broken_bonds_angstrom": {"Si95–Si105": 3.1}}]}}], "agreement_of_the_functionals": {"formation_energies_of_one_sign": "5 of 5"}, "run_times": ["r²SCAN relaxation in our DFT code, 66 runs (252 to 253 atoms): 48 to 513 s each on 16 vCPUs (AMD EPYC, Intel Xeon).", "search of the defect's forms with the learned potential PET-MAD, 2 runs (252 atoms): 285 to 326 s each on 16 vCPUs (Intel Xeon).", "r²SCAN single point with a search for lower states in our DFT code, 6 runs (252 to 253 atoms): 81 to 284 s each on 16 vCPUs (AMD EPYC).", "r²SCAN rough single points on the proposed forms in our DFT code, 4 runs (252 atoms): 28 to 88 s each on 16 vCPUs (AMD EPYC).", "relaxations with a learned potential, and not DFT, 12 runs (252 atoms): 6 to 14 s each on one shared H100.", "HSE06 relaxation in our DFT code, 5 runs (252 to 253 atoms): 280 to 2,608 s each on 16 vCPUs (AMD EPYC, Intel Xeon).", "HSE06 single point with a search for lower states in our DFT code, 9 runs (252 to 253 atoms): 389 to 1,488 s each on 32 vCPUs (AMD EPYC, AMD EPYC 9755, Intel Xeon).", "HSE06 relaxation in our DFT code, 4 runs (252 to 506 atoms): 15 to 34 s each on one H200.", "HSE06 relaxation in our DFT code, 6 runs (252 to 505 atoms): 17 to 70 s each on one H100.", "HSE06 single point with a search for lower states in our DFT code, 5 runs (252 atoms): 29 to 60 s each on one H100.", "HSE06 single point with a search for lower states in our DFT code (252 atoms): 30 s on one H200.", "HISS single point with a search for lower states in our DFT code (252 atoms): 43 s on one H100.", "HISS single point with a search for lower states in our DFT code, 4 runs (252 to 253 atoms): 376 to 804 s each on 32 vCPUs (AMD EPYC, Intel Xeon).", "HISS single point with a search for lower states in our DFT code (252 atoms): 53 s on one H200.", "TASK single point with a search for lower states in our DFT code (252 atoms): 14 s on one H100.", "TASK single point with a search for lower states in our DFT code, 5 runs (252 to 253 atoms): 80 to 448 s each on 16 vCPUs (AMD EPYC, Intel Xeon 6975P-C).", "HSE06 relaxation in our DFT code (505 atoms): 2,215 s on 60 vCPUs (AMD EPYC).", "HSE06 relaxation in our DFT code (505 atoms): 711 s on 32 vCPUs (AMD EPYC)."]}